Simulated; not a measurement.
{"title": "Selective deposition: a molecule's loss from a full layer of SiMe₃(NEt₂) [(diethylamino)trimethylsilane] on amorphous SiO₂ with 4.1 OH per nm², by heat", "notation": "A star marks what is bound to the surface. Where an atom or a bond is called the face's, it may be the layer's.", "scope": "Only a few sorts of loss were searched, and “the by-product” is whatever leaves the layer. The molecule's going back as it came isn't among them. A step that takes a proton of the face's was tried only for a molecule with one nearby. No other isomer of what leaves was searched.", "series": [{"series": "Selective deposition: a molecule's loss from a layer of SiMe₃(NEt₂) [(diethylamino)trimethylsilane] on each surface, by heat", "what_changes": "the surface"}, {"series": "Selective deposition: a molecule's loss from a layer of each inhibitor on amorphous SiO₂ with 4.1 OH per nm², by heat", "what_changes": "the inhibitor"}], "method": {"slab": "The slab was cut from a glass that the learned potential PET-MAD-S 1.6 quenched from the melt, and that r²SCAN+rVV10 relaxed to zero stress. Its lower part is held, and the cut bonds there are capped with H or OH. That potential chose which silanols to condense, and annealed the top, and r²SCAN+rVV10 then chose among several forms. It carries a layer of SiC₃H₉ from SiMe₃(NEt₂), held by Si–O bonds, in place of some of the face's H (SiMe₃(NEt₂) + H* → SiC₃H₉* + C₄H₁₁N), with 4 in the cell, or 2.8 per nm². Learned potentials proposed that packing, and it's full by our own criterion. For each sort of loss up to three molecules were tried, from the half that the potential finds better held (or the nearest pairs, for a disulfide), and the easiest is given. A weaker one may go sooner, and the last ones later. For this record DFT relaxed all but the 34 held atoms of the slab's 149 (Si₃₃C₁₂H₄₄O₆₀), in a periodic cell of 12.05 by 12.04 Å at 91° (1.45 nm²) that is 30 Å high.", "dft": "Plane-wave PAW DFT, with a cutoff of 540 eV (around which the plane waves fade out), the Γ point alone, Gaussian smearing of 0.01 eV and a dipole correction. Each gas is one molecule in a box, at the same cutoff. Structures were converged on r²SCAN+rVV10's own forces, to 0.03 eV/Å unless a doubt says otherwise, by our optimiser, in which a learned potential only chooses the next point. Each energy is then a single point with a search for lower electronic states, magnetic ones included. The values in HSE06-D3(BJ), optB88-vdW, rev-vdW-DF2 and ωB97M-V are such single points on r²SCAN+rVV10's structures, and not those methods' own minima or saddles.", "search_for_reactions": "The sorts of reaction were chosen by rule, from the molecule's groups and the face's sites. Each was searched with the potential PET-MAD (PET-MAD-S 1.6, learned from r²SCAN without spin), with D3(BJ) added, from many conformers at a few sites of each kind, by climbing from half-made bonds and by driving them. DFT followed the likeliest paths of the likeliest sorts, going by their tops and by how firmly their products are held. A product is its own path's, and a lower one may lie at another site. A saddle has a negative curvature in DFT, and was followed down on both sides. No barrier was searched for between the layer and a path's own start. A lower path, or another reaction altogether, may exist.", "warnings": "The optimiser's points go through the program's interface for dynamics, which can warn of a trajectory's energy whenever the search jumps to an unrelated structure. A real change of electronic state at a given structure shows against its single point, and is then listed as a doubt.", "states": "All of these are r²SCAN+rVV10's, unless a key names another method. An atom's number is its place in the cell, and a bonded neighbour is any atom within about 1.3 times the sum of the covalent radii, which at a saddle can be a mere contact. Energies count from the surface before the step, with any arriving gas far away. An imaginary wavenumber is from DFT's curvature along a direction that the optimiser's model gave, so its size is a lower limit. A slab's gap and edges are those of the whole thin slab at its k-points, surface states and underside included, so they aren't the material's own. Where a molecule has no bound empty level, its LUMO is a state of its box. The dipole is the whole cell's, and is positive where its positive end is on top. Positions are those of the molecule and the atoms that hold it, with the vacuum along +z."}, "known_errors": ["This method's transition states missed our check against measurements: r²SCAN+rVV10 put 18 of 19, mostly of small molecules on silicon and metals, lower against the gas than experiments do, and was off by 0.38 eV on average (76% of their mean size, or 3.7 decades in a rate at 250 °C), and rev-vdW-DF2 by 0.30 eV (59%). A second check judged r²SCAN+rVV10's mean errors by pass marks that we fixed beforehand. Its measurements are mostly of small molecules, and its desorptions mostly of weakly bound ones, near 200 K. The 55 free-energy barriers to desorption from metals were 22% off, mostly too high, which passes, but is no better than guessing one value for all (rev-vdW-DF2 was 30% off, mostly too low, and misses). Without Au and Ag r²SCAN+rVV10's error is 32%, which would miss. The 31 on bare oxides and graphite were 18% off, which passes (rev-vdW-DF2 was 29% off, and misses). The 20 prefactors of desorption were 1.5 decades off, mostly too high, which only just passes, but is no better than guessing one value for all. The 16 free-energy barriers to a first reaction on metals were 26% off, mostly too low, which misses (rev-vdW-DF2 was 26% off, mostly too low, and misses). The 14 free-energy barriers to a layer's decomposition on metals were 51% off, mostly too high, which misses, and is no better than guessing one value for all (rev-vdW-DF2 was 50% off, and misses). The worst was four times too high, in a perfect layer that left its fragments no free site, and 3 more layers gave no value. The 10 chances that a precursor reacts at a collision were 4.2 decades off, too high in 8, which misses, and is no better than guessing one value for all (rev-vdW-DF2 was 4.0 decades off, too high in 8, and misses). About half of those references are our estimates from the dose that saturates a face, whereas the calculation is for its best site. The 12 chances that H₂ or CH₄ reacts at a collision with a metal were 1.6 decades off, too high in 12, which passes (rev-vdW-DF2 was 1.0 decades off, too high in 10, and passes). The 43 full layers' densities were 27% off, which misses. On metals the outcome was right for 42 of 43 molecules that react on heating, and 18 of 27 that leave whole, which misses. Another 5 of its slowest cases hadn't ended. No rate was checked for a precursor of Mo, Ru or Hf, on a native oxide, or for any precursor on a layer.", "Outside the rates, energies are electronic ones, extrapolated to no smearing, with no zero-point, thermal or entropy terms and no spin–orbit coupling. They hold for this slab and coverage, and the slab's size wasn't varied for this case.", "The layer is one small, perfect patch, and its neighbours' rearranging adds noise to every energy. A molecule beside a gap, a step or an earlier loss may go much sooner. One that has made further bonds to the face or to its neighbours, which this layer leaves out, may go much later.", "These are calculated steps on ideal slabs, and no forecast of whether or where a film grows, even where the methods agree. A rule that we built on such steps called 22 of 50 published cases of selective deposition rightly (44%), where always saying “no selectivity” gets 25.", "The SiO₂ slab isn't in its lowest form. The values here count from the slab as it was prepared, unless they say otherwise."], "doubts": ["This is one patch of 1.5 nm² of one glass, whose sites differ from each other and from other patches'. It has strained small rings, and hollows about 5 Å deep.", "Some of these results are doubtful; see the notes after them."], "reactions": [{"sort": "leaving with a proton of the face's", "equation": "C₃H₉OSi* + H* → C₃H₁₀OSi", "reacting_bonds": {"where_the_path's_search_began": "with the proton of an OH bonded to one Si, for the second molecule that was tried", "bonds_to_form": ["H95–O96", "O94–Si74"], "bonds_to_break": ["O94–H95", "O96–Si74"]}, "outcome": "Two saddles were found on the path. Another proposed path has a saddle 0.28 eV lower in r²SCAN+rVV10, but was passed over, as its product was poorer or its other stages higher or not found.", "doubts": ["Some of these results are doubtful; see the notes after them."], "values": [{"quantity": "energy of the highest saddle, from the surface before it", "eV": {"r²SCAN+rVV10": 1.49, "HSE06-D3(BJ)": 1.59, "optB88-vdW": 1.47, "rev-vdW-DF2": 1.4, "ωB97M-V": 1.52}, "agreement": "The slab's 5 methods with dispersion agree on the sign, and span 0.19 eV, or 13% of r²SCAN+rVV10's value."}, {"quantity": "reaction energy with all the products on the surface, from the surface before it", "eV": {"r²SCAN+rVV10": 1.48, "HSE06-D3(BJ)": 1.56, "optB88-vdW": 1.36, "rev-vdW-DF2": 1.33, "ωB97M-V": 1.45}, "agreement": "The slab's 5 methods with dispersion agree on the sign, and span 0.23 eV, or 16% of r²SCAN+rVV10's value."}, {"quantity": "reaction energy with the by-product in the gas, from the surface before it", "eV": {"r²SCAN+rVV10": 2.16, "HSE06-D3(BJ)": 2.31, "optB88-vdW": 2.2, "rev-vdW-DF2": 1.95, "ωB97M-V": 2.17}, "agreement": "The slab's 5 methods with dispersion agree on the sign, and span 0.36 eV, or 17% of r²SCAN+rVV10's value."}, {"quantity": "desorption energy of the by-product, which includes the surface's relaxation afterwards, with no barrier searched for", "eV": {"r²SCAN+rVV10": 0.68, "HSE06-D3(BJ)": 0.74, "optB88-vdW": 0.84, "rev-vdW-DF2": 0.62, "ωB97M-V": 0.72}, "agreement": "The slab's 5 methods with dispersion agree on the sign, and span 0.22 eV, or 32% of r²SCAN+rVV10's value."}], "notes": ["Where two minima follow each other on the path, the saddle between them wasn't located. They can differ in conformation or in bonding."], "states": [{"state": "the path's start", "is": "a minimum", "energy_eV": 0.2, "lengths_Å": {"H95–O96": 1.67, "O94–Si74": 3.35, "O94–H95": 0.97, "O96–Si74": 1.62}}, {"state": "saddle 1", "is": "a saddle", "energy_eV": 1.49, "lengths_Å": {"H95–O96": 1.07, "O94–Si74": 2.02, "O94–H95": 1.42, "O96–Si74": 1.75}, "angles_deg": {"O94–H95–O96": 130, "Si74–O96–H95": 88, "H95–O94–Si74": 69, "O96–Si74–O94": 73}, "imaginary_wavenumber_per_cm": 346, "bonded_neighbours_Å": {"Si74": "O78 1.63, O63 1.65, O77 1.68, O96 1.75, O94 2.02", "O94": "Si72 1.61, Si74 2.02", "H95": "O96 1.07", "O96": "H95 1.07, Si111 1.73, Si74 1.75"}, "bader_charges_e": {"Si74": 3.35, "O94": -1.58, "H95": 0.65, "O96": -1.57}, "gap_eV": {"r²SCAN+rVV10": 5.8, "HSE06-D3(BJ)": 6.56}, "dipole_e_Å": 0.52}, {"state": "intermediate 1", "is": "a minimum", "energy_eV": 1.1, "lengths_Å": {"H95–O96": 1.01, "O94–Si74": 1.77, "O94–H95": 2.26, "O96–Si74": 1.81}}, {"state": "intermediate 2", "is": "a minimum", "energy_eV": 1.09, "lengths_Å": {"H95–O96": 1.01, "O94–Si74": 1.76, "O94–H95": 2.26, "O96–Si74": 1.82}}, {"state": "saddle 2", "is": "a saddle", "energy_eV": 1.49, "lengths_Å": {"H95–O96": 0.97, "O94–Si74": 1.66, "O94–H95": 2.51, "O96–Si74": 2.73}, "angles_deg": {"O94–H95–O96": 93, "Si74–O96–H95": 98, "H95–O94–Si74": 91, "O96–Si74–O94": 72}, "imaginary_wavenumber_per_cm": 38, "bonded_neighbours_Å": {"Si74": "O63 1.63, O78 1.63, O94 1.66, O77 1.66", "O94": "Si72 1.63, Si74 1.66", "H95": "O96 0.97", "O96": "H95 0.97, Si111 1.67"}, "bader_charges_e": {"Si74": 3.34, "O94": -1.67, "H95": 0.62, "O96": -1.46}, "gap_eV": {"r²SCAN+rVV10": 5.54, "HSE06-D3(BJ)": 6.45}, "dipole_e_Å": 0.26}, {"state": "the path's end", "is": "a minimum", "energy_eV": 1.48, "lengths_Å": {"H95–O96": 0.97, "O94–Si74": 1.65, "O94–H95": 2.6, "O96–Si74": 3.14}, "bonded_neighbours_Å": {"Si74": "O78 1.62, O63 1.63, O94 1.65, O77 1.66", "O94": "Si72 1.64, Si74 1.65", "H95": "O96 0.97", "O96": "H95 0.97, Si111 1.65"}, "bader_charges_e": {"Si74": 3.35, "O94": -1.67, "H95": 0.62, "O96": -1.46}, "gap_eV": {"r²SCAN+rVV10": 5.34, "HSE06-D3(BJ)": 6.28}, "dipole_e_Å": 0.17}, {"state": "the surface after the step", "is": "a minimum", "lengths_Å": {"O94–Si74": 1.64}, "bonded_neighbours_Å": {"Si74": "O78 1.62, O63 1.62, O94 1.64, O77 1.66", "O94": "Si74 1.64, Si72 1.65"}, "bader_charges_e": {"Si74": 3.35, "O94": -1.67}, "gap_eV": {"r²SCAN+rVV10": 5.78, "HSE06-D3(BJ)": 6.66}, "band_edges_from_the_vacuum_eV": {"r²SCAN+rVV10": {"highest_filled": -7.03, "lowest_empty": -1.25}, "HSE06-D3(BJ)": {"highest_filled": -7.69, "lowest_empty": -1.03}}, "dipole_e_Å": 0.16}, {"state": "the leaving gas", "is": "a molecule of SiC₃H₁₀O", "lengths_Å": {"H95–O96": 0.96}, "bonded_neighbours_Å": {"H95": "O96 0.96", "O96": "H95 0.96, Si111 1.66"}, "bader_charges_e": {"H95": 0.58, "O96": -1.43}, "homo_lumo_gap_eV": {"r²SCAN+rVV10": 6.59, "HSE06-D3(BJ)": 6.98}}], "positions_Å": {"saddle 2": "O63 6.87 2.85 13.10; Si72 8.35 5.38 14.66; Si74 7.42 2.38 14.56; O77 6.21 1.33 15.01; O78 8.63 1.29 14.58; O94 8.19 3.79 14.99; H95 6.11 4.59 16.15; O96 5.81 3.69 16.34; Si111 6.13 3.20 17.90; C112 7.92 2.67 18.06; H113 8.60 3.50 17.84; H114 8.18 1.85 17.37; H115 8.12 2.31 19.07; C116 5.83 4.64 19.04; H117 6.55 5.44 18.85; H118 4.83 5.05 18.91; H119 5.94 4.35 20.09; C120 5.00 1.76 18.25; H121 3.96 2.09 18.30; H122 5.25 1.28 19.20; H123 5.08 1.02 17.45", "the surface after the step": "O63 6.92 2.87 13.06; Si72 8.26 5.43 14.72; Si74 7.44 2.41 14.53; O77 6.20 1.41 15.00; O78 8.67 1.36 14.59; O94 7.96 3.85 15.11"}, "notes_on_the_results": {"doubts": ["Its top has no imaginary vibration among the atoms that were moved, so it's very flat, or needs more of the face to move."]}}], "rates": {"about": "Rates are by transition-state theory, from each named method's energies on r²SCAN+rVV10's structures, with a value for each temperature. The spread is the range of the methods' logarithms. rev-vdW-DF2 and optB88-vdW are close kin, so their agreement shows little. Gases are ideal, with their translation, rigid rotation, symmetry number and spin. Calculated vibrations are r²SCAN+rVV10's harmonic ones, of the whole molecule and of the surface's light atoms that it engages. A small imaginary one counts as real, and any under 50 cm⁻¹ is raised to that. Estimated vibrations come from a rule of ours, which turns a gas's rigid motions into soft vibrations and is fitted to calculated ones, so their prefactors are only typical ones. On 919 calculated states, most of them outside that fit, it misses the free energy's thermal part by 12% on average (about 13-fold in a rate at 280 °C), and by far more with bulky ligands, so it's shifted to match a like calculated state where there is one. Every site is taken to cover 0.2 nm², to match the calculated one, to ignore its neighbours and to trap each molecule that strikes it while it's empty. Desorption follows from that by detailed balance. “At once” marks a constant over kT/h, about 10¹³ s⁻¹, where this theory fails and no spread is given. A reaction's rate is how fast an unreacted site is converted for good, if that were its only reaction. A layer's group that leaves as a molecule counts as lost only once it's in the gas. Tunnelling, other conformers and a weakly bound molecule's free gliding are left out, so the spread isn't the whole error. These are single steps on an ideal face, and not rates of growth.", "celsius": [150, 250, 350, 450], "reactions": [{"equation": "C₃H₉OSi* + H* → C₃H₁₀OSi", "vibrations": "calculated and estimated", "over_its_transition_state": {"log10_prefactor_per_second_at_250_C": 13.5, "arrhenius_activation_energy_eV_at_250_C": {"r²SCAN+rVV10": 1.53, "rev-vdW-DF2": 1.44, "optB88-vdW": 1.51, "HSE06-D3(BJ)": 1.63, "ωB97M-V": 1.57}, "log10_rate_constant_per_second": {"r²SCAN+rVV10": [-4.8, -1.3, 1.1, 2.8], "rev-vdW-DF2": [-3.7, -0.4, 1.8, 3.4], "optB88-vdW": [-4.5, -1.1, 1.2, 3.0], "HSE06-D3(BJ)": [-6.0, -2.2, 0.3, 2.1], "ωB97M-V": [-5.2, -1.6, 0.8, 2.6], "spread": [2.3, 1.8, 1.5, 1.3]}}, "log10_reverse_rate_constant_per_second": {"r²SCAN+rVV10": [11.3, 11.4, 11.5, 11.6], "rev-vdW-DF2": [10.6, 10.8, 11.0, 11.2], "optB88-vdW": [10.1, 10.5, 10.7, 10.9], "HSE06-D3(BJ)": [11.1, 11.3, 11.4, 11.5], "ωB97M-V": [10.5, 10.8, 11.0, 11.1], "spread": [1.2, 0.9, 0.8, 0.7]}, "desorption_of_its_by_product": {"log10_prefactor_per_second_at_250_C": 17.4, "arrhenius_activation_energy_eV_at_250_C": {"r²SCAN+rVV10": 0.57, "rev-vdW-DF2": 0.51, "optB88-vdW": 0.73, "HSE06-D3(BJ)": 0.63, "ωB97M-V": 0.61}, "log10_rate_constant_per_second": {"r²SCAN+rVV10": [10.6, 11.9, 12.8, "at once"], "rev-vdW-DF2": [11.4, 12.6, "at once", "at once"], "optB88-vdW": [8.7, 10.4, 11.5, 12.3], "HSE06-D3(BJ)": [9.9, 11.4, 12.3, 13.0], "ωB97M-V": [10.2, 11.6, 12.5, 13.2], "spread": [2.7, 2.2, null, null]}}, "log10_rate_per_site_per_second": {"r²SCAN+rVV10": [-5.5, -1.4, 1.1, 2.8], "rev-vdW-DF2": [-3.8, -0.4, 1.8, 3.4], "optB88-vdW": [-6.0, -1.4, 1.2, 2.9], "HSE06-D3(BJ)": [-7.2, -2.5, 0.2, 2.1], "ωB97M-V": [-5.7, -1.7, 0.8, 2.6], "spread": [3.4, 2.1, 1.6, 1.3]}}]}, "notes_on_the_results": {"doubts": ["The step C₃H₉OSi* + H* → C₃H₁₀OSi uses up a cell's 2 remaining acidic H, so by itself it can take at most 2 of its 4 molecules, and only thins the layer.", "The layer is crowded, in that its weakest molecule gains 0.4 eV less than a lone one in r²SCAN+rVV10. Any one molecule's loss can relieve that, so a fast loss may only thin the layer."]}, "run_times": ["r²SCAN+rVV10 relaxation, with the learned potential PET-MAD choosing the steps, 2 runs (134 to 149 atoms): 54 to 65 s each on 16 vCPUs (AMD EPYC, Intel Xeon).", "r²SCAN+rVV10 single point, with a search for lower electronic states, 8 runs (134 to 149 atoms): 54 to 268 s each on 16 vCPUs (AMD EPYC, Intel Xeon).", "search for the step's paths with the learned potential PET-MAD and D3(BJ) (149 atoms): 3,779 s on 32 vCPUs (AMD EPYC).", "r²SCAN+rVV10 search for saddles and their ends in the DFT code, with the learned potential PET-MAD choosing the steps (149 atoms): 644 s on 16 vCPUs (AMD EPYC).", "r²SCAN+rVV10 relaxation of a molecule in the DFT code, with the learned potential PET-MAD choosing the steps (15 atoms): 38 s on 8 vCPUs (Intel Xeon).", "r²SCAN+rVV10 single point of a molecule in the DFT code, with a search for lower electronic states (15 atoms): 48 s on 8 vCPUs (Intel Xeon).", "rev-vdW-DF2 single point of a molecule in the DFT code, with a search for lower electronic states (15 atoms): 56 s on 8 vCPUs (Intel Xeon).", "optB88-vdW single point of a molecule in the DFT code, with a search for lower electronic states (15 atoms): 53 s on 8 vCPUs (Intel Xeon).", "HSE06-D3(BJ) single point of a molecule in the DFT code, with a search for lower electronic states (15 atoms): 80 s on 8 vCPUs (Intel Xeon).", "ωB97M-V single point of a molecule in the DFT code, with a search for lower electronic states (15 atoms): 165 s on 8 vCPUs (Intel Xeon).", "rev-vdW-DF2 single point, with a search for lower electronic states (149 atoms): 66 s on 16 vCPUs (Intel Xeon).", "optB88-vdW single point, with a search for lower electronic states (149 atoms): 40 s on 16 vCPUs (AMD EPYC).", "HSE06-D3(BJ) single point, with a search for lower electronic states (149 atoms): 273 s on 16 vCPUs (Intel Xeon).", "ωB97M-V single point, with a search for lower electronic states (149 atoms): 593 s on 16 vCPUs (AMD EPYC).", "rev-vdW-DF2 single points on 4 structures in the DFT code, with a search for lower electronic states (149 atoms): 594 s on 16 vCPUs (Intel Xeon).", "optB88-vdW single points on 4 structures in the DFT code, with a search for lower electronic states (149 atoms): 466 s on 16 vCPUs (Intel Xeon).", "HSE06-D3(BJ) single points on 4 structures in the DFT code, with a search for lower electronic states (149 atoms): 921 s on 16 vCPUs (AMD EPYC).", "ωB97M-V single points on 4 structures in the DFT code, with a search for lower electronic states (149 atoms): 1,981 s on 16 vCPUs (AMD EPYC).", "r²SCAN+rVV10 force constants by finite differences in the DFT code, 9 runs (134 to 149 atoms): 259 to 1,944 s each on 16 vCPUs (AMD EPYC, Intel Xeon).", "r²SCAN+rVV10 force constants by finite differences in the DFT code (15 atoms): 1,672 s on 8 vCPUs (Intel Xeon)."]}